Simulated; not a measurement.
{"formula": "Sb2Te3", "space_group": "R-3m", "property": "the optical frequencies, with the atoms that move in each", "method": {"name": "lattice dynamics at Γ, starting from the crystal as relaxed in BLYP", "program": "our DFT code", "run_in": "BLYP", "as_run": ["Our DFT code calculated the vibrations at Γ by perturbation theory in BLYP, for the relaxed crystal."], "in_general": "The harmonic frequencies at the zone centre of the primitive cell are calculated in the ground state's own method and magnetic order, for a metal or an insulator. They leave out the longitudinal shift, anharmonicity and the rest of the zone, so they can't show that a crystal is stable. Against 15 or more crystals' measurements, r²SCAN's and HSE06's highest frequency was typically 2 or 3% off, more if soft. Our DFT code gives the force constants, or VASP the forces on displaced atoms, from which our own scripts take them. The scripts impose the crystal's symmetry and the acoustic sum rule, and find the modes."}, "notes": ["Our DFT code calculated the vibrations at Γ by perturbation theory in BLYP, for the relaxed crystal."], "caution": "Some of these results are doubtful; see the notes after them.", "structure": {"cell": {"a": 4.456, "c": 49.912}, "sites": [["Sb", "6c", 0, 0, 0.3746], ["Te", "3a", 0, 0, 0], ["Te", "6c", 0, 0, 0.2582]], "relaxed_in": "BLYP", "starting_structure": "a measured one from the Crystallography Open Database"}, "values": {"lowest_optical_vibration_at_Γ_in_cm⁻¹": 34, "highest_vibration_at_Γ_without_the_longitudinal_shift_in_cm⁻¹": 154}, "notes_on_the_results": {"notes": ["Optical vibrations at Γ in cm⁻¹, each with the element that has the largest share of its kinetic energy: 34 (×2, 58% Sb), 38 (×2, 58% Sb), 57 (62% Te), 91 (×2, 97% Te), 99 (×2, 58% Te), 103 (99% Te), 144 (60% Sb), 154 (62% Sb). In a polar crystal these are the transverse frequencies.", "Each element's frequency in cm⁻¹, if one of its atoms moved in every primitive cell, all in step, with the other atoms held, as a root mean square over sites and directions: Sb 82 and Te 81. The root mean square of all the frequencies at Γ, with the three acoustic ones as zero, is 81 cm⁻¹."], "on_the_method": {"caveats": ["Its layers, chains or molecules are all but unbound in this functional, so its volume probably depends on where the relaxation stopped."]}}, "run_times": {"this_calculation": ["Our DFT code, BLYP DFPT Γ-point phonons with their ground state, 2 runs (5 atoms): 3.1 min (100 k-points) and 9.3 min (361 k-points) on 16 vCPUs (Intel Xeon)."]}}